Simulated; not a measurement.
{"formula": "Ba2Ag(PO4)2", "space_group": "C2/m", "property": "magnetic ordering temperature, exchange couplings and magnons", "method": {"name": "r²SCAN fit to collinear orders' energies, with a classical Monte Carlo", "program": "The DFT code and UppASD 6.0.2", "known_error": "Our tests had too few crystals with such spins to give its error."}, "notes": ["The couplings are from the energies of collinear orders, with the relaxed crystal held. 10 runs were made, in cells of up to 26 atoms. The k-meshes have 48 to 60 points.", "The Curie–Weiss temperature is much rougher than an ordering temperature, and can have the wrong sign where couplings compete.", "A coupling's neighbours are the number of such pairs that an atom of its first site has, on average.", "With the same couplings, quantum spins S would have mean-field and Curie–Weiss temperatures (S + 1)/S times as large as these classical ones.", "The remaining notes are on the crystal's structure and ground state.", "r²SCAN can choose the wrong magnetic order, or give one to a crystal that really has none."], "caution": "Some of these results are doubtful; see the notes after them.", "values": {"neel_temperature_K": null, "mean_field_temperature_K": 161, "curie_weiss_temperature_K": -165, "model_keeps_the_order": true, "magnon_bandwidth_meV": 84, "fastest_magnon_speed_km_per_s": 67, "mean_spins_with_what_they_induce_μB": {"Ag": 1.0}, "chief_couplings": [{"pair": "Ag–Ag", "distance_Å": 5.3, "neighbours": 2, "spins": "opposed", "J_meV": -20.8}, {"pair": "Ag–Ag", "distance_Å": 6.69, "neighbours": 4, "spins": "half opposed", "J_meV": -0.27}, {"pair": "Ag–Ag", "distance_Å": 6.88, "neighbours": 2, "spins": "parallel", "J_meV": 0.01}, {"pair": "Ag–Ag", "distance_Å": 8.42, "neighbours": 4, "spins": "half opposed", "J_meV": -0.01}, {"pair": "Ag–Ag", "distance_Å": 8.68, "neighbours": 4, "spins": "opposed", "J_meV": 0.0}]}, "structure": {"cell": {"a": 12.289, "b": 5.302, "c": 6.878, "beta": 104.54}, "sites": [["Ag", "2a", 0, 0, 0], ["Ba", "4i", 0.3281, 0, 0.2878], ["P", "4i", 0.3589, 0, 0.7936], ["O", "4i", 0.242, 0, 0.6457], ["O", "4i", 0.4514, 0, 0.6829], ["O", "8j", 0.1348, 0.2649, 0.067]], "relaxed_in": "r²SCAN", "starting_structure": "a calculated one, made by putting other elements into a structure from the Materials Project or the Crystallography Open Database and relaxing it with the learned potential PET-OMat"}, "ground_state": {"method": "r²SCAN", "program": "dft", "energy_above_hull_meV_per_atom": 0, "magnetic_order": "antiferromagnetic"}, "notes_on_the_results": {"notes": ["They are fitted to E = −Σ J e·e over pairs of unit vectors, so a positive J favours parallel spins. There are 5 couplings, out to 8.7 Å, which take in those of longer bonds. They have as many terms as there are energies, so nothing tests the fit. Divalent silver is like divalent copper, for which KCuF₃ came out over four times too warm, and it has hardly been tested here.", "All of one atom's couplings add up to: Ag +41.7 meV. In such a sum each counts as positive where it favours this order. In the model, parallel spins lie 42 meV per spin above this order, with the structure held.", "In the model this order is stable against every small turn, so no spiral, canting or other order lies lower.", "In a classical Monte Carlo (UppASD) it orders at 5.5 K, against 161 K in mean field. Its couplings of over a twentieth of the strongest join the spins only into chains. The Monte Carlo's figure then rests on what little holds the order together, and on the shape of the sample that was simulated, so it isn't given as a value. Whether and where the real crystal orders would also depend on quantum fluctuations and on the anisotropy, which is left out.", "The magnons are from linear spin-wave theory without anisotropy. The long waves' speed in the slowest direction couldn't be settled.", "The remaining notes are on the crystal's structure and ground state.", "Without a U, the gap in r²SCAN of a compound with moments on an open d shell can be several times too narrow."]}, "run_times": {"this_property": ["r²SCAN single point, 10 runs (26 atoms, spin-polarised): from 11 s (48 k-points) to 24 s (60 k-points) on 16 vCPUs (AMD EPYC), summing to 2.5 min.", "UppASD, classical Heisenberg Monte Carlo temperature scan with the model's ground state and spin waves (2 spins and 16 couplings per cell, supercells of some thousands of spins): 21 s on 16 vCPUs (Intel Xeon).", "Together these used 46 vCPU-minutes."]}}